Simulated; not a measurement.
{"formula": "AcAlIrO6", "space_group": "P312", "property": "band gap", "method": {"name": "HSE06, without phonons or spin–orbit coupling", "program": "dft", "known_error": "In our one test on a magnet of a 4d or 5d metal HSE06's gap was about 2 eV wider than the measured one, and in 44 magnetic insulators of 3d metals it missed by 0.7 eV on average."}, "notes": ["Whether the gap is direct is judged in the zone of the magnetic cell, which is 4 times as large as the crystal's primitive cell and folds its bands.", "Spin–orbit coupling, which is left out, may change this gap.", "The remaining notes are on the crystal's structure and ground state.", "The magnetic orders were compared without spin–orbit coupling, which is strong on Ir, and can change which is lowest.", "r²SCAN can choose the wrong magnetic order, or give one to a crystal that really has none."], "caution": "The crystal's structure or ground state is in some doubt; see the notes after the results.", "values": {"band_gap_eV": 1.92, "gap_type": "indirect, but nearly direct", "least_direct_gap_eV": 1.95, "band_gap_with_spin_orbit_eV": null}, "structure": {"cell": {"a": 5.084, "c": 5.384}, "sites": [["Al", "1a", 0, 0, 0], ["Ac", "1d", "1/3", "2/3", 0.5], ["Ir", "1e", "2/3", "1/3", 0], ["O", "6l", 0.3302, 0.0432, 0.8022]], "relaxed_in": "r²SCAN", "starting_structure": "a calculated one from the Alexandria database"}, "ground_state": {"method": "r²SCAN", "program": "dft", "energy_above_hull_meV_per_atom": 1, "band_gap_eV": 0.76, "band_gap_with_spin_orbit_eV": 0.63, "magnetic_order": "antiferromagnetic", "kind_of_order_is_decided_in_this_method": false}, "notes_on_the_results": {"notes": ["HSE06 with spin–orbit coupling isn't set up here for magnets. The change that the coupling makes in r²SCAN would leave a gap of 1.79 eV, but what it does to this partly filled shell there needn't hold in HSE06.", "The remaining notes are on the crystal's structure and ground state.", "The magnetic order is undecided, since the states that were compared may fill their orbitals differently.", "In its magnetic order, a distortion shifts atoms by up to 0.09 Å, which is averaged out in the structure that is given.", "The ground state's band edges weren't searched for again with spin–orbit coupling, so its gap with that may be too wide."]}, "run_times": {"this_property": ["HSE06 single point with band energies (36 atoms, 9 k-points, bands at 3 k-points, spin-polarised): 64 s on 32 vCPUs (Intel Xeon)."]}}